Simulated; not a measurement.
{"formula": "InAsSe3", "space_group": "Cmc2_1", "property": "point defect", "of": {"defect": "Sn on In's site"}, "method": {"name": "HSE06 supercell at one k-point, with the atoms held where r²SCAN+rVV10 left them after a search in PBEsol, and corrected for its size", "program": "VASP 6.6.1, with our DFT code for the band gap and the permittivities, and pydefect 0.10.1 for the correction"}, "notes": ["Charges from +1 to −1 were calculated, in a supercell of 50 atoms whose images lie 10.1 Å apart. There, at one mean-value k-point, away from Γ, VASP relaxed eleven defect structures with PBEsol, and then, with r²SCAN+rVV10, the best at each charge that the defect held. A relaxation stops, often at its first step in the second functional, once it is predicted to gain under 4 meV more in the first or 8 meV in the second, and that gain is counted. One that runs out of steps may have up to 50 meV left. The size correction (after Kumagai and Oba) uses a static permittivity of 11 to 65 by axis.", "Only the nearest neighbours are listed, so longer bonds may be left out."], "caution": "The crystal's structure or ground state is in some doubt; see the notes after the results.", "values": {"host_band_gap_eV": 1.22, "stable_charges": [1, -1], "transition_levels": [{"charges": "+1/-1", "above_valence_band_eV": 0.93, "below_conduction_band_eV": 0.29}]}, "structure": {"cell": {"a": 3.855, "b": 19.414, "c": 6.598}, "sites": [["In", "4a", 0, 0.162, 0], ["As", "4a", 0, 0.3522, 0.0001], ["Se", "4a", 0, 0.0791, 0.3424], ["Se", "4a", 0, 0.2502, 0.6535], ["Se", "4a", 0, 0.4164, 0.3236]], "relaxed_in": "r²SCAN+rVV10", "starting_structure": "a calculated one from the Alexandria database"}, "ground_state": {"method": "r²SCAN+rVV10", "program": "our DFT code", "energy_above_hull_meV_per_atom": 4, "magnetic_order": "none"}, "notes_on_the_results": {"notes": ["VASP then ran HSE06 on three of the defect's structures and on the perfect cell, with the atoms held. Those are the states that were stable in r²SCAN or might become so, and the hybrid hasn't tested any other charge. The valence-band top is the perfect cell's highest level, moved by r²SCAN's step from its k-point to the true top, and the gap of 1.2 eV is HSE06's by our DFT code.", "As the Fermi level rises through the gap, the defect's charge goes from +1 to −1. (+1/−1) lies 0.93 eV above the valence-band top and 0.29 eV below the conduction-band bottom. It takes more than one electron at once (negative U), and there the charge 0 lies 0.10 eV higher.", "Counting from the valence-band top, the study from r²SCAN+rVV10's energies, in the same gap, has (+1/−1) at 0.86 eV.", "At a charge of +1, it has 6 Se at 2.70 to 2.81 Å, where In had 6 Se at 2.72 to 2.86 Å. At a charge of −1, it has 6 Se at 2.83 to 2.99 Å, where In had 6 Se at 2.72 to 2.86 Å.", "The remaining notes are on the crystal's structure and ground state.", "The crystal's relaxation moved far from the starting structure.", "At its size, the gap in r²SCAN+rVV10 is typically 20 to 40% too narrow, by our tests, and can be under half the real one."], "on_the_method": {"known_error": "Twenty donors' levels were 0.13 eV from measured ones on average, but the eight deeper than 0.1 eV were 0.3 off and the worst 1.2."}}, "run_times": {"this_property": ["Our DFT code, r²SCAN single point, 2 runs (10 atoms): 11 s (36 k-points) and 25 s (144 k-points) on 4 vCPUs (AMD EPYC).", "Our DFT code, r²SCAN single point with band energies, 3 runs (10 atoms, 36 k-points): from 12 s (bands at 35 k-points) to 18 s (bands at 66 k-points) on 4 vCPUs (AMD EPYC), summing to 42 s.", "Our DFT code, HSE06 single point with band energies (10 atoms, 80 k-points, bands at 6 k-points): 5.1 min on 16 vCPUs (Intel Xeon).", "Our DFT code, r²SCAN single point with band energies (10 atoms, 135 k-points, bands at 4 k-points): 14 s on 4 vCPUs (Intel Xeon).", "Our DFT code, r²SCAN DFPT Γ-point phonons, permittivity and Born charges with their ground state (10 atoms, 135 k-points, 600-point k-mesh for the density and further k-points of its own for the field's response): 2.2 min on 16 vCPUs (Intel Xeon).", "pydefect, finite-size charge corrections, 12 runs: 2 to 3 s each on 4 vCPUs, summing to 28 s.", "Its runs, timed or not, include those on the perfect crystal, and the semilocal search for the defect's structures."]}}